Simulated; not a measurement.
{"conductor": "W (bcc)", "boundary": "Σ3 (111)[1-10] symmetric tilt boundary", "disorientation_deg": 60.0, "guest": "H", "series": ["The resistance that guests add to the Σ3 (111)[1-10] symmetric tilt boundary of W (bcc)", "The resistance that H adds to conductors' grain boundaries"], "method": "Landauer transmission at zero bias between two semi-infinite perfect crystals, from plane-wave PAW DFT in our DFT code, in r²SCAN, PBEsol, LAK (the meta-GGA of Lebeda, Aschebrock and Kümmel) and PBEsol+SOC (with spin–orbit coupling), all on one structure. The junction's potential comes from a slab of 54 atoms, with about 15 Å or more of each crystal, k-points that span 38 Å or more, a Gaussian smearing of 0.1 eV and no search for lower electronic states. Each crystal's potential comes from a bulk run of its own. The plane waves fade out smoothly around 510 eV in r²SCAN, 480 eV in PBEsol, 570 eV in LAK and 480 eV in PBEsol+SOC. The conductance per area, G, is averaged over the electrons' energies at 300 K, with the atoms at rest, and is summed over 1,675 inequivalent k-points in r²SCAN, which the program refined. With G₁ and G₂ the perfect crystals' ballistic conductances, the specific resistance is 1/G − (1/G₁ + 1/G₂)/2, a formula that takes the arriving electrons' directions to be randomised. 1 fΩ m² is 10⁻¹⁵ Ω m². Those sizes and methods are of the cell with 5.75 guests per nm². The clean boundary has the same cutoffs, in its own repeat.", "structure_found_by": "The clean boundary is flat, ordered and at 0 K. 3,312 trials on interatomic potentials, ranked by the learned potential PET-MAD, proposed its forms. r²SCAN relaxed the best in a periodic bicrystal, whose boundaries are about 14 Å apart, and this is the lowest that ended soundly, or the simplest that ties with it. It was then set between two perfect crystals at r²SCAN's lattice, which were held at the offset of that bicrystal's grains, and r²SCAN relaxed the 20 Å between them again, in a slab with about 7 Å or more of each. At 1.44 guests per nm², a learned potential proposed the guest's sites, r²SCAN relaxed 6 of them, and the lowest sound one was taken. Each denser cell starts from that site in a smaller repeat, with no new search, so it needn't be the lowest form at its coverage, and whether it would form wasn't calculated. Every cell was relaxed as a bicrystal with guests at one of its two boundaries, whose grains could part and slide, and then between perfect crystals as the clean one was. The guests are an ordered array, and not a random one. The dilute guest had no moment over 0.1 μB, so no cell has spin.", "tests": "On 15 ordered grain boundaries in 11 conductors, 25 Å of each crystal in the slab changed the resistance by at most 0.5%. Relaxing a region about 10 Å thicker around each of those boundaries changed its resistance by at most 2%. As a second code, SIESTA with TBtrans repeated 200 of our smaller ordered boundaries in PBEsol, on the same structures and by the same formula. Of those, 95 had a guest, and 183 were drawn at random. It gave no result on 2 more. Our DFT code's whole resistance differed from SIESTA's by a median 1.3%, and by at most 20%. In seven null tests, in which the guest was the host's own atom in a shaken supercell, the resistance came within 1.5% of the clean boundary's, and our margin for a real change is twice that. Without the refined run, what the guests add in the main method moved by a median 0.2% of the clean boundary's resistance, and by at most 3%, in 51 cells of 19 cases. A null test at copper's coherent twin was then 3.6% off, so without that run the margin is 7% at a boundary that reflects under a tenth.", "lab_check": "We found no usable measurement of what a known amount of an impurity adds to a boundary's resistance. On elemental metals' clean boundaries this method missed its lab check, as in earlier studies, since real polycrystals resisted up to several times as much.", "the_dilute_site": {"about": "In r²SCAN, PBEsol and RPBE, on r²SCAN's structures, scaled to each method's lattice, at a fixed length and at 0 K. A negative energy favours the boundary over the guest's lowest site in the bulk. In 20 tests, twice the area moved such an energy by about 0.04 eV on average (3 to 6% of the mean size), and by 0.2 eV at most. The lab check above isn't of these energies.", "sort": "an added atom", "distance_from_the_boundary's_plane_A": 0.0, "segregation_energy_eV": {"r²SCAN": -1.18, "PBEsol": -1.21, "RPBE": -1.11}}, "by_coverage": [{"guests_per_nm2": 1.44, "guests'_spacing_along_their_rows_and_between_those_A": [9.0, 7.7], "doubts": ["Some of these results are doubtful; see the notes after them."], "results": {"r²SCAN": {"specific_resistance_fOhm_m2": 1.5, "conductance_per_fOhm_m2": 0.3726, "perfect_crystal's_ballistic_conductance_per_fOhm_m2": 0.847, "percent_of_channels_reflected": 56.0, "program's_estimate_of_the_k_sum's_error_in_the_conductance_percent": 0.9}, "PBEsol": {"specific_resistance_fOhm_m2": 1.44, "conductance_per_fOhm_m2": 0.3979, "perfect_crystal's_ballistic_conductance_per_fOhm_m2": 0.929, "percent_of_channels_reflected": 57.1, "program's_estimate_of_the_k_sum's_error_in_the_conductance_percent": 0.9}, "LAK": {"specific_resistance_fOhm_m2": 1.74, "conductance_per_fOhm_m2": 0.3229, "perfect_crystal's_ballistic_conductance_per_fOhm_m2": 0.737, "percent_of_channels_reflected": 56.2, "program's_estimate_of_the_k_sum's_error_in_the_conductance_percent": 0.8}, "PBEsol+SOC": {"specific_resistance_fOhm_m2": 1.47, "conductance_per_fOhm_m2": 0.366, "perfect_crystal's_ballistic_conductance_per_fOhm_m2": 0.791, "percent_of_channels_reflected": 53.8, "program's_estimate_of_the_k_sum's_error_in_the_conductance_percent": 0.9}}, "clean_boundary's_specific_resistance_fOhm_m2": {"r²SCAN": 1.47, "PBEsol": 1.41, "LAK": 1.67, "PBEsol+SOC": 1.44}, "added_resistance_fOhm_m2": {"r²SCAN": 0.03, "PBEsol": 0.02, "LAK": 0.07, "PBEsol+SOC": 0.02}, "added_as_percent_of_the_clean": {"r²SCAN": 2, "PBEsol": 2, "LAK": 4, "PBEsol+SOC": 2}, "agreement": "The change is within our margin of 3% in some of the methods.", "in_r²SCAN": {"guest's_neighbours_within_1.25_times_its_shortest_bonds_A": {"W": [2.0, 2.0, 2.07, 2.3, 2.3, 2.47]}, "widening_over_the_clean_boundary_A": 0.02, "grains'_slide_from_the_start_A": 0.0, "largest_change_in_a_distance_under_3.5_A_from_the_start_A": 0.01, "guest's_Bader_charge_e": -0.44}, "notes_on_the_results": {"doubts": ["In r²SCAN and PBEsol and LAK and PBEsol+SOC this cell or the clean one lacks the second, refined self-consistent run, so their difference is less sure."]}}, {"guests_per_nm2": 2.87, "guests'_spacing_along_their_rows_and_between_those_A": [4.5, 7.8], "doubts": ["Some of these results are doubtful; see the notes after them."], "results": {"r²SCAN": {"specific_resistance_fOhm_m2": 1.54, "conductance_per_fOhm_m2": 0.3676, "perfect_crystal's_ballistic_conductance_per_fOhm_m2": 0.845, "percent_of_channels_reflected": 56.5, "program's_estimate_of_the_k_sum's_error_in_the_conductance_percent": 0.8}, "PBEsol": {"specific_resistance_fOhm_m2": 1.45, "conductance_per_fOhm_m2": 0.3954, "perfect_crystal's_ballistic_conductance_per_fOhm_m2": 0.929, "percent_of_channels_reflected": 57.4, "program's_estimate_of_the_k_sum's_error_in_the_conductance_percent": 0.9}, "LAK": {"specific_resistance_fOhm_m2": 1.8, "conductance_per_fOhm_m2": 0.3162, "perfect_crystal's_ballistic_conductance_per_fOhm_m2": 0.737, "percent_of_channels_reflected": 57.1, "program's_estimate_of_the_k_sum's_error_in_the_conductance_percent": 0.7}, "PBEsol+SOC": {"specific_resistance_fOhm_m2": 1.5, "conductance_per_fOhm_m2": 0.3621, "perfect_crystal's_ballistic_conductance_per_fOhm_m2": 0.791, "percent_of_channels_reflected": 54.2, "program's_estimate_of_the_k_sum's_error_in_the_conductance_percent": 0.8}}, "clean_boundary's_specific_resistance_fOhm_m2": {"r²SCAN": 1.47, "PBEsol": 1.41, "LAK": 1.67, "PBEsol+SOC": 1.44}, "added_resistance_fOhm_m2": {"r²SCAN": 0.07, "PBEsol": 0.04, "LAK": 0.13, "PBEsol+SOC": 0.05}, "added_as_percent_of_the_clean": {"r²SCAN": 5, "PBEsol": 3, "LAK": 8, "PBEsol+SOC": 4}, "agreement": "The change is within our margin of 3% in some of the methods.", "in_r²SCAN": {"guest's_neighbours_within_1.25_times_its_shortest_bonds_A": {"W": [2.0, 2.0, 2.07, 2.3, 2.3, 2.47]}, "widening_over_the_clean_boundary_A": 0.03, "grains'_slide_from_the_start_A": 0.01, "largest_change_in_a_distance_under_3.5_A_from_the_start_A": 0.05, "guest's_Bader_charge_e": -0.44}, "notes_on_the_results": {"doubts": ["In r²SCAN and PBEsol and LAK and PBEsol+SOC this cell or the clean one lacks the second, refined self-consistent run, so their difference is less sure."]}}, {"guests_per_nm2": 5.75, "guests'_spacing_along_their_rows_and_between_those_A": [4.5, 3.9], "doubts": ["Some of these results are doubtful; see the notes after them."], "results": {"r²SCAN": {"specific_resistance_fOhm_m2": 1.52, "conductance_per_fOhm_m2": 0.3696, "perfect_crystal's_ballistic_conductance_per_fOhm_m2": 0.845, "percent_of_channels_reflected": 56.3, "program's_estimate_of_the_k_sum's_error_in_the_conductance_percent": 0.7}, "PBEsol": {"specific_resistance_fOhm_m2": 1.43, "conductance_per_fOhm_m2": 0.3991, "perfect_crystal's_ballistic_conductance_per_fOhm_m2": 0.929, "percent_of_channels_reflected": 57.1, "program's_estimate_of_the_k_sum's_error_in_the_conductance_percent": 0.7}, "LAK": {"specific_resistance_fOhm_m2": 1.77, "conductance_per_fOhm_m2": 0.3196, "perfect_crystal's_ballistic_conductance_per_fOhm_m2": 0.738, "percent_of_channels_reflected": 56.7, "program's_estimate_of_the_k_sum's_error_in_the_conductance_percent": 0.6}, "PBEsol+SOC": {"specific_resistance_fOhm_m2": 1.48, "conductance_per_fOhm_m2": 0.365, "perfect_crystal's_ballistic_conductance_per_fOhm_m2": 0.792, "percent_of_channels_reflected": 53.9, "program's_estimate_of_the_k_sum's_error_in_the_conductance_percent": 0.8}}, "clean_boundary's_specific_resistance_fOhm_m2": {"r²SCAN": 1.47, "PBEsol": 1.41, "LAK": 1.67, "PBEsol+SOC": 1.44}, "added_resistance_fOhm_m2": {"r²SCAN": 0.05, "PBEsol": 0.02, "LAK": 0.1, "PBEsol+SOC": 0.03}, "added_as_percent_of_the_clean": {"r²SCAN": 4, "PBEsol": 1, "LAK": 6, "PBEsol+SOC": 2}, "agreement": "The change is within our margin of 3% in some of the methods.", "in_r²SCAN": {"guest's_neighbours_within_1.25_times_its_shortest_bonds_A": {"W": [2.0, 2.0, 2.05, 2.3, 2.3, 2.46]}, "widening_over_the_clean_boundary_A": 0.06, "grains'_slide_from_the_start_A": 0.01, "largest_change_in_a_distance_under_3.5_A_from_the_start_A": 0.05, "guest's_Bader_charge_e": -0.44}, "notes_on_the_results": {"doubts": ["In r²SCAN and PBEsol and LAK and PBEsol+SOC this cell or the clean one lacks the second, refined self-consistent run, so their difference is less sure."]}}], "the_boundary": {"about": "In r²SCAN, for the clean boundary in the periodic bicrystal. A bond joins atoms within 3.83 Å. An atom is disturbed if its neighbours lie, as a root mean square, over a tenth of the shortest bond from their places in either grain.", "lattice_constants_A": [3.169, 3.169, 3.169], "energy_J_m2": 2.584, "excess_volume_A3_per_A2": 0.36, "repeat's_area_A2": 17.4, "the_boundary's_plane_is": "a mirror", "disturbed_atoms_per_nm2": 28.7, "net_bonds_missing_per_nm2": 23.0, "shortest_distances_A": {"bicrystal": {"W–W": 2.49}, "bulk": {"W–W": 2.74}}}, "structure_at_5.75_guests_per_nm2": {"guest's_place_among_the_atoms_between_counted_from_0": 11, "repeat_in_the_plane_A": [[4.4816, 0.0, 0.0], [2.2408, 3.8812, 0.0]], "lower_crystal": {"fills_the_heights_below_A": 4.307, "vectors_A": [[2.2408, -3.8812, 0.0], [4.4816, 0.0, 0.0], [2.2408, -1.2937, 0.9148]], "atoms_A": [["W", 4.472, 2.595, 6.594]]}, "atoms_between_A": [["W", 2.231, 1.301, 4.763], ["W", 4.472, 0.008, 5.681], ["W", 4.472, 2.595, 6.587], ["W", 2.231, 1.301, 7.508], ["W", 4.472, 0.007, 8.433], ["W", 4.472, 2.594, 9.356], ["W", 2.232, 1.3, 10.236], ["W", 4.472, 0.005, 11.202], ["W", 4.468, 2.594, 12.091], ["W", 2.24, 1.292, 12.857], ["W", 4.475, 0.005, 14.12], ["H", 5.498, 2.242, 14.121], ["W", 2.24, 1.291, 15.383], ["W", 4.469, 2.593, 16.149], ["W", 4.473, 0.003, 17.038], ["W", 2.233, 1.298, 18.005], ["W", 4.473, 2.592, 18.884], ["W", 4.473, 0.004, 19.807], ["W", 2.232, 1.298, 20.733], ["W", 4.473, 2.592, 21.653], ["W", 4.473, 0.005, 22.56], ["W", 2.233, 1.298, 23.478]], "upper_crystal": {"fills_the_heights_above_A": 23.933, "vectors_A": [[-2.2408, 3.8812, 0.0], [-4.4816, 0.0, 0.0], [-2.2408, 1.2937, 0.9148]], "atoms_A": [["W", 2.233, 1.298, 20.731]]}}, "run_times": ["r²SCAN relaxation between two leads, in our DFT code, 2 runs (37 to 38 atoms): 25 to 165 s each on 16 vCPUs (AMD EPYC, Intel Xeon).", "r²SCAN relaxation of a bicrystal and its third vector, in our DFT code, 2 runs (120 to 121 atoms): 77 to 114 s each on 32 vCPUs (AMD EPYC, Intel Xeon).", "r²SCAN relaxation between two leads, in our DFT code, 2 runs (75 to 149 atoms): 159 to 445 s each on 32 vCPUs (AMD EPYC, Intel Xeon).", "r²SCAN transmission in our DFT code, 2 runs (107 to 213 atoms): 1,549 to 6,586 s each on 32 vCPUs (AMD EPYC).", "PBEsol transmission in our DFT code, 2 runs (107 to 213 atoms): 3,944 to 8,121 s each on 32 vCPUs (AMD EPYC, Intel Xeon).", "transmission in our DFT code, with no result as it passed its time limit: 36,004 s on 32 vCPUs (Intel Xeon).", "LAK transmission in our DFT code (213 atoms): 544 s on one H100.", "PBEsol+SOC transmission in our DFT code, 2 runs (107 to 213 atoms): 817 to 6,397 s each on one H100.", "r²SCAN transmission in our DFT code, 2 runs (53 to 54 atoms): 263 to 2,743 s each on 16 vCPUs (Intel Xeon, Intel Xeon 6975P-C).", "PBEsol transmission in our DFT code, 2 runs (53 to 54 atoms): 576 to 2,336 s each on 16 vCPUs (Intel Xeon).", "LAK transmission in our DFT code, 2 runs (53 to 54 atoms): 334 to 3,718 s each on 16 vCPUs (Intel Xeon).", "PBEsol+SOC transmission in our DFT code, 2 runs (53 to 54 atoms): 635 to 2,925 s each on 32 vCPUs (AMD EPYC, Intel Xeon).", "r²SCAN relaxation of a bicrystal and its third vector, in our DFT code, 4 runs (30 to 61 atoms): 18 to 259 s each on 16 vCPUs (AMD EPYC 9755, Intel Xeon, Intel Xeon Platinum 8488C).", "LAK transmission in our DFT code (107 atoms): 3,619 s on 32 vCPUs (Intel Xeon)."]}